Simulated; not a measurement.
{"formula": "LaCuSnSe3", "space_group": "P2_1/m", "property": "Seebeck coefficient against doping and temperature", "of": {"carriers": "holes"}, "method": {"name": "Boltzmann equation at a constant relaxation time, on HSE06's bands with spin–orbit coupling, as our own script fitted them to its levels and r²SCAN's", "program": "The DFT code and BoltzTraP2 26.3.1", "known_error": "In our only tests with gaps over 1 eV in r²SCAN, on three oxides and TiCoSb, whose gaps reach 2.2 eV, it fell short of all 14 measured coefficients, typically by a third."}, "notes": ["BoltzTraP2 interpolated the bands from 435 k-points that symmetry leaves distinct, and misses further points near the edges by about 1 meV.", "Each mass is that of one parabolic band with as many holes and the same conductivity or Seebeck coefficient.", "The values without an axis are for grains of all orientations side by side. In so low a symmetry the axes are the conductivity's principal ones, which are found anew at each doping and temperature.", "While one sign of carrier conducts, the coefficient depends on how the relaxation time changes with energy, and not on its length. The second set of values has scattering in proportion to the density of states, which in doped crystals missed measurements by more, nearly always falling short, and sometimes had the wrong sign.", "The highest power factor is sought among the dopings of 10¹⁷ to 10²¹ per cm³ that give the coefficient the carriers' own sign, and leave the Fermi level within 0.5 eV of the gap.", "Doping only moves the Fermi level in the static crystal's bands, which is crude at 10²¹ per cm³. Phonon drag and polarons are left out, and whether the crystal can be so doped or so heated isn't calculated.", "The remaining notes are on the crystal's structure and ground state.", "r²SCAN+rVV10 puts Cu's and Ag's filled d levels too high, so such a compound's gap is typically 0.6 to 1.1 eV too narrow, and can close."], "caution": "Some of these results are doubtful; see the notes after them.", "values": {"seebeck_coefficient_microvolt_per_K": null}, "structure": {"cell": {"a": 8.808, "b": 4.034, "c": 8.862, "beta": 98.77}, "sites": [["La", "2e", 0.1564, 0.25, 0.2265], ["Cu", "2e", 0.0739, 0.25, 0.575], ["Sn", "2e", 0.6496, 0.25, 0.1636], ["Se", "2e", 0.1046, 0.25, 0.8619], ["Se", "2e", 0.6023, 0.25, 0.8438], ["Se", "2e", 0.7924, 0.25, 0.51]], "relaxed_in": "r²SCAN+rVV10", "starting_structure": "a calculated one from the Alexandria database"}, "ground_state": {"method": "r²SCAN+rVV10", "program": "dft", "energy_above_hull_meV_per_atom": 76, "magnetic_order": "none"}, "notes_on_the_results": {"notes": ["The fit to HSE06's levels misses by more than our check allows. So the figures are only a guide, and aren't counted as this crystal's values.", "The bands are r²SCAN's, corrected by a fit to HSE06's own levels at 62 k-points. Near the edges the fit misses a point that is left out of it by about 38 meV, on average.", "The bands have a gap of 1.46 eV, against a gap of 1.20 eV in r²SCAN with spin–orbit coupling. HSE06 places f bands only roughly, so these results would be unreliable if the narrow f bands of La lay near a band edge, which this calculation doesn't tell.", "Within 0.3 eV of their top, the valence bands have maxima at a point near k = (0.42, 0, 0.17) (2 valleys) and at a point near k = (0.54, 0, −0.42) (2 valleys, 0.29 eV lower). Here k is in the reciprocal axes of the conventional cell. Near the valence band's top the fit misses one of HSE06's own levels by 85 meV, so a valley there may be only the fit's, and the holes' masses and coefficients may be well off. Valleys with a barrier of under 15 meV between them count as one.", "The undoped values hang on the gap, and the coefficient above all on the assumption that electrons and holes have the same relaxation time. At 900 K they hold only for a perfect crystal, since a real one's defects can outnumber so few carriers. At 300 and 600 K the gap is too wide for the sums to give them."]}, "run_times": {"this_property": ["r²SCAN single point, 2 runs (12 atoms): 12 s (36 k-points) and 28 s (140 k-points) on 4 vCPUs (AMD EPYC).", "r²SCAN single point with band energies (12 atoms, 36 k-points, bands at 85 k-points): 16 s on 16 vCPUs (AMD EPYC).", "r²SCAN single point with band energies, 2 runs (12 atoms, 36 k-points): 13 s (bands at 11 k-points) and 16 s (bands at 22 k-points) on 4 vCPUs (AMD EPYC).", "r²SCAN+SOC single point with band energies, 10 runs (12 atoms, 36 k-points): from 9 s (bands at 8 k-points) to 65 s (bands at 64 k-points) on 16 vCPUs, summing to 6.2 min.", "Gaussian-process model of a hybrid's correction to the bands, 5 runs: 2 to 5 s each on 4 vCPUs (AMD EPYC), summing to 15 s.", "HSE06+SOC single point with band energies, 5 runs (12 atoms, 12 k-points, light settings): from 93 s (bands at 9 k-points) to 4.4 min (bands at 12 k-points) on 32 vCPUs (Intel Xeon), summing to 14 min.", "BoltzTraP2, band interpolation and Boltzmann transport (12 atoms, 9 bands, 435 irreducible k-points): 26 s on 4 vCPUs (AMD EPYC).", "BoltzTraP2, band interpolation and search for valleys (12 atoms, 9 bands, 435 irreducible k-points): 18 s on 4 vCPUs (AMD EPYC).", "Together these used 9.4 vCPU-hours."]}}